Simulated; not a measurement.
{"material": "amorphous Sb₂₀Se₈₀", "family": "selector and phase-change alloys", "design": {"base": "Se", "second": "Sb", "second_percent": 20, "third": null, "third_percent": 0, "fourth": null, "fourth_percent": 0}, "nominal_atomic_percent": {"Sb": 20.0, "Se": 80.0}, "method": "One cell of this glass. A learned potential (a NEP) made a melt of about 100 atoms at 1400 K. The DFT code then cooled it on r²SCAN+rVV10's own forces, from 1200 to 300 K at 14 K/ps under 0.3 GPa, at Γ, with large-core PAW datasets, a cutoff of 300 eV, a smearing of 0.15 eV, steps of 10 fs and a loose convergence of the electrons. It then relaxed the atoms and the volume at 0 K, with its usual datasets. One cell's values scatter about the glass's. The load was chosen to bring six trial glasses near their measured densities when a learned potential cooled them. So fast a quench leaves more disorder than a real glass has, and the composition may really crystallise or unmix. The DFT code calculated the cells in r²SCAN+rVV10 at Γ, without spin. A cell counts as relaxed if no force is over 0.15 eV/Å. A learned potential proposes how the ions follow a strain or a field, and directions in which it slides are pinned. That can leave one cell's modulus a fifth too high. The moduli are Voigt's averages, an upper bound. Neighbours are counted within 0.4 Å of the sum of their covalent radii but not across four-membered rings, and their means are over the atoms. The mean bond length averages each kind of bond's median. The formation energy is from the elements' crystals, in the same build and at the same cutoff but on their own k-meshes, with no correction. The electrons' responses are plain r²SCAN's. ε∞ and the Born charges are by perturbation theory, on a shifted 2×2×2 mesh. The spectrum is the DFT code's, of independent electrons on a 2×2×2 mesh, with the empty bands raised by HSE06's shift. Tauc's line is fitted where α is 100,000 to 400,000 per cm. The index is at 1550 nm, from that spectrum alone. The index leaves out the defects' absorption, below the Tauc gap or under 0.25 eV in r²SCAN. From that cut up to the foot of the range of Tauc's fit, or to 0.2 eV above the cut if that is higher, ε₂ is capped by a curve of Tauc's form, (1 − cut/E)², which is scaled to meet the spectrum there, so that ε₂ falls to zero with no step. That shape is a choice. The cut, and the share of ε₂ that the cap keeps, are the whole glass's. A nearly gapless cell's index can be a fifth from the others'. In plain r²SCAN this cell's gap is 1.09 eV at Γ, but 1.04 eV on the spectrum's mesh, so a gap at Γ overstates its band gap.", "check_against_measurements": "None of these values has been checked against measurements.", "atoms_in_the_cell": {"Sb": 20, "Se": 80}, "density_g_per_cm3": 4.596, "youngs_modulus_gpa": null, "mean_coordination": 2.22, "mean_bond_length_angstrom": 2.499, "formation_energy_ev_per_atom": -0.04, "static_dielectric_constant": 13.004, "refractive_index": 2.791, "tauc_gap_ev": 1.557, "bulk_modulus_gpa": null, "shear_modulus_gpa": null, "electronic_dielectric_constant": 7.98, "hse06_gap_between_levels_at_gamma_ev": 1.554, "failures": [], "structure_relaxed_by_dft": {"cubic_cell_side_angstrom": 14.679, "positions_angstrom": {"Sb": [[12.135, 9.519, 11.395], [0.369, 5.579, 3.579], [13.737, 2.11, 0.057], [7.93, 2.435, 11.356], [10.998, 7.976, 2.995], [12.316, 1.096, 11.467], [6.37, 0.011, 4.972], [14.041, 0.429, 6.665], [10.831, 5.031, 10.981], [5.841, 6.863, 9.412], [1.599, 7.741, 0.81], [13.527, 8.678, 7.479], [6.829, 0.43, 14.118], [1.179, 12.881, 1.048], [4.228, 11.69, 14.196], [4.909, 6.87, 3.572], [9.534, 13.199, 2.135], [10.627, 4.358, 4.821], [9.001, 11.63, 6.11], [1.932, 1.235, 4.05]], "Se": [[12.194, 4.143, 2.719], [13.593, 2.995, 10.129], [2.52, 10.671, 1.373], [0.067, 5.985, 12.106], [4.735, 9.588, 12.667], [8.453, 13.47, 7.855], [12.024, 13.12, 8.682], [2.568, 4.182, 4.364], [11.206, 6.84, 5.306], [2.892, 7.43, 6.919], [4.269, 10.401, 10.508], [7.47, 6.186, 3.758], [8.939, 5.176, 12.776], [14.345, 6.53, 8.672], [0.467, 5.329, 1.016], [9.54, 6.399, 9.121], [1.774, 7.807, 3.412], [3.46, 14.208, 1.441], [14.272, 2.178, 4.381], [12.426, 11.822, 6.731], [1.102, 5.908, 6.918], [3.199, 2.911, 10.092], [8.042, 10.41, 13.141], [6.491, 1.242, 9.573], [8.62, 0.096, 12.274], [12.469, 11.127, 2.2], [7.329, 12.944, 0.747], [9.893, 7.251, 13.327], [14.391, 0.347, 12.961], [12.257, 3.94, 6.791], [7.833, 8.464, 4.29], [3.457, 6.541, 12.834], [11.068, 11.903, 11.558], [12.784, 0.416, 1.849], [4.599, 14.086, 6.83], [6.866, 3.037, 2.067], [10.092, 2.715, 9.977], [0.005, 9.792, 10.938], [5.294, 3.484, 13.288], [10.228, 11.183, 13.651], [5.28, 13.906, 12.252], [13.803, 8.47, 0.011], [8.699, 8.619, 11.747], [9.335, 0.936, 3.151], [5.148, 2.95, 8.732], [8.074, 9.475, 2.169], [6.513, 4.563, 0.353], [2.021, 6.643, 10.957], [6.724, 8.68, 7.753], [7.168, 12.32, 4.383], [13.574, 10.773, 0.011], [0.285, 10.446, 8.709], [5.766, 9.943, 1.822], [3.542, 11.178, 4.751], [3.036, 14.598, 12.354], [13.219, 9.306, 3.422], [1.263, 2.072, 7.241], [11.003, 5.791, 1.544], [4.478, 11.754, 6.84], [14.118, 14.06, 9.252], [1.254, 11.545, 5.059], [11.826, 1.697, 7.331], [0.514, 13.385, 3.746], [11.077, 12.827, 5.052], [2.251, 1.57, 1.445], [11.548, 2.65, 13.451], [4.725, 5.993, 7.233], [11.43, 13.79, 0.384], [4.082, 4.597, 2.612], [2.076, 12.464, 12.879], [8.454, 0.61, 6.408], [5.104, 7.796, 1.125], [0.323, 3.654, 11.897], [7.769, 10.22, 9.167], [3.172, 4.389, 13.742], [11.437, 8.899, 8.977], [8.991, 2.223, 1.215], [7.609, 5.006, 8.976], [2.13, 1.032, 9.229], [6.036, 11.728, 9.802]]}}, "notes_on_the_results": {"why_null": "Values of youngs_modulus_gpa, bulk_modulus_gpa and shear_modulus_gpa that aren't known to be sound are left out."}, "run_times": ["melt and quench on a learned NEP in LAMMPS, and an anneal on PET-MAD-S 1.6, of which only 4 hot melts are used here, 6 runs (100 atoms): 1,118 to 1,157 s each on 4 vCPUs (AMD EPYC).", "r²SCAN+rVV10 dynamics in the DFT code, for one of a quench's four stages, 15 runs (100 atoms): 151 to 247 s each on one H200.", "r²SCAN+rVV10 relaxation, 4 runs (100 atoms): 155 to 391 s each on 8 vCPUs (AMD EPYC, Intel Xeon).", "r²SCAN optical spectrum and HSE06 levels in the DFT code, 4 runs (100 atoms): 187 to 225 s each on 16 vCPUs (AMD EPYC, Intel Xeon).", "r²SCAN+rVV10 dynamics in the DFT code, for one of a quench's four stages (100 atoms): 180 s on one H100.", "r²SCAN+rVV10 elastic constants in the DFT code, with the ions' moves proposed by the learned potential PET-MAD-S 1.6, 4 runs (100 atoms): 262 to 551 s each on 16 vCPUs (AMD EPYC, Intel Xeon).", "r²SCAN response to a field in the DFT code, 4 runs (100 atoms): 523 to 1,257 s each on 16 vCPUs (Intel Xeon).", "r²SCAN+rVV10 force constants in the DFT code, along moves proposed by the learned potential PET-MAD-S 1.6, 4 runs (100 atoms): 119 to 632 s each on 16 vCPUs (Intel Xeon)."]}